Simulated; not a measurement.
{"material": "Hf0.75Zr0.25O2 with Gd on 6.25% of the cation sites and compensating vacancies on 1.56% of the O sites, stress-free", "series": ["Fluorite oxides with 2 Gd on cation sites and 1 anion vacancy, in a cell of 32 formula units, stress-free: the host changes", "Hf0.75Zr0.25O2 with 2 X on cation sites and 1 anion vacancy, in a cell of 32 formula units, stress-free: the element X changes", "Hf0.75Zr0.25O2 with 2n Gd on cation sites and n anion vacancies, in a cell of 32 formula units, stress-free: the number n changes"], "method": "Plane-wave PAW DFT in our DFT code, with static nuclei, in a neutral periodic cell of 32 formula units, Hf23Zr7Gd2O63. Structures were searched with the learned potential PET-MAD, which also proposed the steps, and relaxed on r²SCAN+rVV10's forces at the k-point (¼, ¼, ¼). Values in r²SCAN, PBEsol and LDA are each relaxed again in that functional, on its own lattice, and HSE06's are single points on the r²SCAN+rVV10 structures. Energies, gaps and charges are taken on four k-points that include Γ, after a search for lower electronic states, which also tries spin in the main method, and in the others if the gap is narrow. A gap is between the last filled and the first empty level there, a defect's included. The smooth cutoff is centred at 570 eV, or 510 eV in HSE06. The cell's edges are free and its angles held, but for the monoclinic phase's own. The polar phase's long axis is a, its polar and spacer layers alternate along b, and its polar axis is c. Space groups are those of the pure oxides. Each phase was tested for a plateau by relaxing its atoms further, towards 0.001 eV/Å, and then its cell if they moved, and any fall of over 0.5 meV per formula unit was kept. The cations are in one fixed quasi-random arrangement. The 4f shell of Gd is held in the core. Coordinations are Hoppe's effective ones, with their weighted bond lengths. PET-MAD tried each compensating vacancy or guest anion on each site in turn, separately in each stress-free phase. The search for the tetragonal phase leans against forms in which Hf and Zr lose their eighth bond, and of two searches for a sevenfold phase, one that keeps it whole is preferred to one that half collapses. Two cells' levels are lined up by the mean electrostatic potential at their O atoms. There is no vibrational, surface or interface energy.", "known_errors": ["The checks against measurements give mean differences, for r²SCAN+rVV10 unless another method is named. Our marks were set beforehand. A value's is in brackets, and changes between compositions or stresses have to be within 50% of their size, with 80% going the right way.", "The polar phase's lattice constants, against measured ones of HfO2 with Ce, Y or Zr and of ZrO2: 0.6% off on 16 values (mark 1%). This met our marks.", "The HSE06 gap, against a film of Hf0.5Zr0.5O2: 6% too high on 1 value (mark 10%). This met our marks.", "The tetragonal phase's energy over the monoclinic's at 0 K, against the heats of that change in hot HfO2 and ZrO2: 28% too high on 2 values (mark 30%); the change is 98% off. This missed our marks.", "Whether the dopants with which one lab found a high remanent polarisation (Y, La, Sr, Ba, Nd, Sm and Er) favour polar over monoclinic HfO2, at 6.25%, more than those with a low one (Al, Ga, In, Mg, Co and Ni): 42 of 42 pairs go the right way. This met our marks. The order within either group wasn't tested.", "Which way HfO2's phases move with more Y, Sr, Ba, Mg or Ce, against experiment: 5 of 6 go the right way. This met our marks. The wrong one is Mg's.", "Other dopants weren't checked, nor the effects of vacancies or strain.", "VASP's r²SCAN+rVV10 differs by 6% on 23 energies (of 36 meV per formula unit on average).", "In undoped crystals, on 33 energies (of 47 meV per formula unit on average), the differences from the RPA are 6% for r²SCAN+rVV10, 33% for r²SCAN, 13% for PBEsol, 35% for LDA and 50% for HSE06.", "A doped cell's stress-free phases are searched twice, the second time harder. So a lower form may remain.", "Another quasi-random arrangement of the dopants changed 84 energies between phases by 24% on average, and 28 meV per formula unit at most."], "doubts": ["Some of these results are doubtful; see the notes after them."], "energy_over_the_polar_phase_meV_per_formula_unit": {"monoclinic (P2₁/c)": {"r²SCAN+rVV10": -28.0, "r²SCAN": -46.5, "PBEsol": -46.1, "LDA": -32.6, "HSE06": -58.1, "methods_agree_on_the_sign": "yes"}, "antipolar orthorhombic (Pbca)": {"r²SCAN+rVV10": -14.4, "r²SCAN": -11.8, "PBEsol": -10.2, "LDA": -9.8, "HSE06": -8.9, "methods_agree_on_the_sign": "yes"}, "tetragonal (P4₂/nmc)": {"r²SCAN+rVV10": 30.5, "r²SCAN": 35.0, "PBEsol": 27.7, "LDA": 13.2, "HSE06": 30.6, "methods_agree_on_the_sign": "yes"}, "non-polar orthorhombic (Pbcn)": {"r²SCAN+rVV10": 109.7, "r²SCAN": 67.5, "PBEsol": 102.4, "HSE06": 43.7, "methods_agree_on_the_sign": "yes among these, but there is no value in LDA"}}, "lowest_of_these": {"r²SCAN+rVV10": "monoclinic", "r²SCAN": "monoclinic", "PBEsol": "monoclinic", "LDA": "monoclinic", "HSE06": "monoclinic"}, "r²SCAN+rVV10_over_the_polar_phase_in_two_other_quasi_random_arrangements_searched_once_meV_per_formula_unit": [{"monoclinic": -31.4, "antipolar": -17.8, "tetragonal": 21.6, "Pbcn": 81.6}, {"monoclinic": -31.1, "antipolar": -15.2, "tetragonal": 25.6, "Pbcn": 99.5}], "changes": {"from": "Hf0.75Zr0.25O2, stress-free", "the monoclinic (P2₁/c) phase's energy over the polar phase's, in meV per formula unit": {"r²SCAN+rVV10": 13.5, "r²SCAN": 12.2, "PBEsol": 12.5, "LDA": 14.2, "HSE06": 9.4, "methods_agree_on_the_sign": "yes"}, "the antipolar orthorhombic (Pbca) phase's energy over the polar phase's, in meV per formula unit": {"r²SCAN+rVV10": 3.9, "r²SCAN": 2.7, "PBEsol": 5.2, "LDA": 7.5, "HSE06": 3.1, "methods_agree_on_the_sign": "yes"}, "the tetragonal (P4₂/nmc) phase's energy over the polar phase's, in meV per formula unit": {"r²SCAN+rVV10": -37.0, "r²SCAN": -34.4, "PBEsol": -35.1, "LDA": -40.5, "HSE06": -35.0, "methods_agree_on_the_sign": "yes"}, "the non-polar orthorhombic (Pbcn) phase's energy over the polar phase's, in meV per formula unit": {"r²SCAN+rVV10": 32.4, "r²SCAN": 33.9, "PBEsol": 28.2, "HSE06": 36.3, "methods_agree_on_the_sign": "yes among these, but there is no value in LDA"}, "the polar phase's gap, in eV": {"r²SCAN+rVV10": -0.85, "r²SCAN": -0.77, "PBEsol": -0.7, "LDA": -0.76, "HSE06": -0.89, "methods_agree_on_the_sign": "yes"}, "the polar phase's last filled and first empty levels, in eV": {"HSE06": [0.0, -0.89]}}, "phases": {"polar orthorhombic (Pca2₁)": {"search": "PET-MAD relaxed 91 starts, of which 91 kept this phase, and r²SCAN+rVV10 refined 18.", "r²SCAN+rVV10": {"a_b_c_A": [5.26, 5.046, 5.085], "volume_per_cation_site_A3": 33.74, "by_element": {"Gd": {"coordination": 6.4, "bond_A": 2.292, "bader_charge_e": 2.2}, "Hf": {"coordination": 6.7, "bond_A": 2.13, "bader_charge_e": 2.73}, "Zr": {"coordination": 6.6, "bond_A": 2.142, "bader_charge_e": 2.69}, "O": {"coordination": 3.4, "bond_A": 2.137, "bader_charge_e": -1.36}}, "mean_anion_shifts_from_fluorite_A": {"tetragonal_along_a": 0.345, "polar_along_c": 0.275, "antipolar_along_c": 0.273}, "rms_shift_from_the_pure_phase_A": 0.1}, "r²SCAN": {"a_b_c_A": [5.275, 5.059, 5.1]}, "PBEsol": {"a_b_c_A": [5.253, 5.044, 5.08]}, "LDA": {"a_b_c_A": [5.206, 5.005, 5.037]}, "gap_eV": {"r²SCAN+rVV10": 3.83, "r²SCAN": 3.9, "PBEsol": 3.42, "LDA": 3.38, "HSE06": 4.93}, "lowest_sites_found": [{"what": "anion vacancy", "bonded_sites": ["Gd", "Hf", "Hf"], "nearest_dopant_A": 2.0}]}, "monoclinic (P2₁/c)": {"search": "PET-MAD relaxed 91 starts, of which 91 kept this phase, and r²SCAN+rVV10 refined 17.", "r²SCAN+rVV10": {"a_b_c_A": [5.306, 5.142, 5.202], "angles_deg": [90.0, 90.0, 99.2], "volume_per_cation_site_A3": 35.03, "by_element": {"Gd": {"coordination": 6.8, "bond_A": 2.293, "bader_charge_e": 2.2}, "Hf": {"coordination": 6.6, "bond_A": 2.124, "bader_charge_e": 2.72}, "Zr": {"coordination": 6.5, "bond_A": 2.135, "bader_charge_e": 2.67}, "O": {"coordination": 3.4, "bond_A": 2.134, "bader_charge_e": -1.36}}}, "r²SCAN": {"a_b_c_A": [5.334, 5.162, 5.203], "angles_deg": [90.0, 90.0, 99.3]}, "PBEsol": {"a_b_c_A": [5.308, 5.143, 5.195], "angles_deg": [90.0, 90.0, 99.5]}, "LDA": {"a_b_c_A": [5.254, 5.097, 5.159], "angles_deg": [90.0, 90.0, 99.5]}, "gap_eV": {"r²SCAN+rVV10": 4.22, "r²SCAN": 4.27, "PBEsol": 3.76, "LDA": 3.71, "HSE06": 5.34}, "last_filled_and_first_empty_levels'_shifts_from_the_polar_phase_eV": {"HSE06": [0.05, 0.46]}, "lowest_sites_found": [{"what": "anion vacancy", "bonded_sites": ["Hf", "Hf", "Zr"], "nearest_dopant_A": 3.6}]}, "antipolar orthorhombic (Pbca)": {"search": "PET-MAD relaxed 91 starts, of which 91 kept this phase, and r²SCAN+rVV10 refined 18.", "r²SCAN+rVV10": {"a_b_c_A": [5.249, 5.036, 5.082], "volume_per_cation_site_A3": 33.58, "by_element": {"Gd": {"coordination": 6.9, "bond_A": 2.316, "bader_charge_e": 2.21}, "Hf": {"coordination": 6.7, "bond_A": 2.128, "bader_charge_e": 2.73}, "Zr": {"coordination": 6.6, "bond_A": 2.143, "bader_charge_e": 2.68}, "O": {"coordination": 3.4, "bond_A": 2.136, "bader_charge_e": -1.36}}}, "r²SCAN": {"a_b_c_A": [5.259, 5.051, 5.098]}, "PBEsol": {"a_b_c_A": [5.243, 5.033, 5.078]}, "LDA": {"a_b_c_A": [5.201, 4.992, 5.033]}, "gap_eV": {"r²SCAN+rVV10": 4.34, "r²SCAN": 4.38, "PBEsol": 3.84, "LDA": 3.83, "HSE06": 5.44}, "last_filled_and_first_empty_levels'_shifts_from_the_polar_phase_eV": {"HSE06": [-0.12, 0.39]}, "lowest_sites_found": [{"what": "anion vacancy", "bonded_sites": ["Hf", "Hf", "Hf", "Zr"], "nearest_dopant_A": 4.1}]}, "tetragonal (P4₂/nmc)": {"search": "PET-MAD relaxed 91 starts, of which 91 kept this phase, and r²SCAN+rVV10 refined 18.", "r²SCAN+rVV10": {"a_b_c_A": [5.165, 5.075, 5.091], "volume_per_cation_site_A3": 33.36, "by_element": {"Gd": {"coordination": 7.8, "bond_A": 2.344, "bader_charge_e": 2.22}, "Hf": {"coordination": 6.7, "bond_A": 2.14, "bader_charge_e": 2.74}, "Zr": {"coordination": 6.8, "bond_A": 2.159, "bader_charge_e": 2.69}, "O": {"coordination": 3.4, "bond_A": 2.154, "bader_charge_e": -1.37}}, "rms_shift_from_the_pure_phase_A": 0.15, "share_of_Hf_and_Zr_with_eight_bonds_of_those_that_vacancies_allow": 0.95}, "r²SCAN": {"a_b_c_A": [5.194, 5.091, 5.104]}, "PBEsol": {"a_b_c_A": [5.152, 5.07, 5.086]}, "LDA": {"a_b_c_A": [5.056, 5.033, 5.078]}, "gap_eV": {"r²SCAN+rVV10": 4.67, "r²SCAN": 4.65, "PBEsol": 4.16, "LDA": 4.12, "HSE06": 5.82}, "last_filled_and_first_empty_levels'_shifts_from_the_polar_phase_eV": {"HSE06": [-0.06, 0.82]}, "lowest_sites_found": [{"what": "anion vacancy", "bonded_sites": ["Hf", "Hf", "Hf", "Zr"], "nearest_dopant_A": 4.1}]}, "non-polar orthorhombic (Pbcn)": {"search": "PET-MAD relaxed 91 starts, of which 90 kept this phase, and r²SCAN+rVV10 refined 18.", "r²SCAN+rVV10": {"a_b_c_A": [5.679, 4.983, 5.212], "volume_per_cation_site_A3": 36.87, "by_element": {"Gd": {"coordination": 5.4, "bond_A": 2.244, "bader_charge_e": 2.21}, "Hf": {"coordination": 5.7, "bond_A": 2.078, "bader_charge_e": 2.73}, "Zr": {"coordination": 5.7, "bond_A": 2.093, "bader_charge_e": 2.7}, "O": {"coordination": 2.9, "bond_A": 2.087, "bader_charge_e": -1.37}}}, "r²SCAN": {"a_b_c_A": [5.738, 4.971, 5.243]}, "PBEsol": {"a_b_c_A": [5.697, 4.973, 5.213]}, "gap_eV": {"r²SCAN+rVV10": 3.98, "r²SCAN": 4.08, "PBEsol": 3.7, "HSE06": 5.12}, "last_filled_and_first_empty_levels'_shifts_from_the_polar_phase_eV": {"HSE06": [-0.32, -0.13]}, "lowest_sites_found": [{"what": "anion vacancy", "bonded_sites": ["Gd", "Hf", "Hf"], "nearest_dopant_A": 2.1}]}}, "r²SCAN+rVV10_structure_of_the_polar_phase": {"cell_A": [[10.519, 0.0, 0.0], [0.0, 10.092, 0.0], [0.0, 0.0, 10.169]], "fractional_positions": {"Gd": "0.0109 0.0047 0.0025; 0.2378 0.5084 0.2550", "Hf": "0.0155 0.0095 0.4990; 0.9808 0.2422 0.7504; 0.0156 0.5098 0.5034; 0.9848 0.7415 0.2508; 0.2326 0.0061 0.7448; 0.2612 0.2313 0.9813; 0.2643 0.2405 0.5037; 0.2336 0.5087 0.7504; 0.2661 0.7441 0.5022; 0.5170 0.0083 0.0022; 0.5017 0.2364 0.2590; 0.4853 0.2418 0.7515; 0.5142 0.5099 0.9956; 0.5133 0.5128 0.4967; 0.4850 0.7449 0.2484; 0.4839 0.7412 0.7501; 0.7393 0.0077 0.2502; 0.7331 0.0086 0.7514; 0.7640 0.2435 0.0000; 0.7673 0.2421 0.5031; 0.7309 0.5087 0.7472; 0.7664 0.7382 0.9964; 0.7664 0.7427 0.5002", "Zr": "0.9818 0.2447 0.2518; 0.0141 0.5094 0.9997; 0.9824 0.7396 0.7484; 0.2355 0.0127 0.2542; 0.2659 0.7422 0.9977; 0.5168 0.0057 0.5031; 0.7324 0.5121 0.2497", "O": "0.1449 0.1568 0.1286; 0.1165 0.1488 0.3769; 0.1311 0.1447 0.6229; 0.1229 0.1504 0.8657; 0.0608 0.4088 0.1788; 0.1753 0.4066 0.4472; 0.0631 0.4132 0.6892; 0.1895 0.4123 0.9421; 0.1267 0.6573 0.1223; 0.1154 0.6481 0.3793; 0.1350 0.6435 0.6250; 0.1168 0.6394 0.8721; 0.0702 0.9146 0.2031; 0.1881 0.9171 0.4398; 0.0651 0.9103 0.6794; 0.1910 0.9058 0.9194; 0.3867 0.1397 0.1248; 0.3717 0.1120 0.3755; 0.3843 0.1086 0.6251; 0.3685 0.0983 0.8724; 0.4157 0.3553 0.4049; 0.3153 0.3379 0.6824; 0.4284 0.3413 0.9284; 0.3887 0.6124 0.1212; 0.3731 0.6198 0.3806; 0.3818 0.6040 0.6262; 0.3674 0.6057 0.8727; 0.3227 0.8515 0.1737; 0.4326 0.8469 0.4261; 0.3201 0.8404 0.6777; 0.4396 0.8395 0.9290; 0.6374 0.1434 0.1280; 0.6219 0.1429 0.3803; 0.6349 0.1457 0.6292; 0.6122 0.1443 0.8789; 0.5490 0.4089 0.1740; 0.6723 0.4040 0.4247; 0.5634 0.4082 0.6738; 0.6786 0.4084 0.9255; 0.6329 0.6446 0.1241; 0.6162 0.6467 0.3747; 0.6308 0.6442 0.6226; 0.6171 0.6449 0.8726; 0.5676 0.9152 0.1823; 0.6847 0.9087 0.4285; 0.5668 0.9096 0.6812; 0.6839 0.9124 0.9327; 0.8776 0.1160 0.1328; 0.8664 0.1053 0.3795; 0.8836 0.1057 0.6254; 0.8580 0.1134 0.8709; 0.8086 0.3459 0.1783; 0.9269 0.3444 0.4312; 0.8155 0.3419 0.6787; 0.9342 0.3371 0.9325; 0.8810 0.6080 0.1241; 0.8652 0.6067 0.3741; 0.8800 0.6049 0.6239; 0.8627 0.5965 0.8729; 0.8218 0.8450 0.1732; 0.9333 0.8394 0.4328; 0.8136 0.8408 0.6784; 0.9284 0.8248 0.9226"}}, "notes_on_the_results": {"doubts": ["In LDA, the Pbcn phase relaxed to a structure nearer to the tetragonal phase. It ended 0.14 Å rms from the pure tetragonal phase, with 0 atoms over 0.7 Å from its sites, and 10% of the way to the polar phase."]}, "run_times": ["one phase's search with PET-MAD, and its r²SCAN+rVV10 relaxations in our DFT code, 20 runs (95 atoms): 727 to 3,402 s each on 8 vCPUs (AMD EPYC, AMD EPYC 9755, Intel Xeon, Intel Xeon 6975P-C).", "tighter r²SCAN+rVV10 relaxations of the phases in our DFT code, 15 runs (95 atoms): 57 to 298 s each on 8 vCPUs (AMD EPYC 9755, Intel Xeon 6975P-C).", "r²SCAN+rVV10 single points in our DFT code, with a search for lower electronic states and Bader charges (95 atoms): 2,326 s on 8 vCPUs (AMD EPYC 9755).", "the phases, bands and saddle relaxed again in r²SCAN, in our DFT code, with steps from PET-MAD (95 atoms): 2,930 s on 8 vCPUs (AMD EPYC 9755).", "tighter r²SCAN relaxations of the phases in our DFT code (95 atoms): 390 s on 8 vCPUs (AMD EPYC 9755).", "r²SCAN single points in our DFT code, with a search for lower electronic states (95 atoms): 1,346 s on 8 vCPUs (AMD EPYC 9755).", "the phases, bands and saddle relaxed again in PBEsol, in our DFT code, with steps from PET-MAD (95 atoms): 1,801 s on 8 vCPUs (AMD EPYC 9755).", "tighter PBEsol relaxations of the phases in our DFT code (95 atoms): 330 s on 8 vCPUs (AMD EPYC 9755).", "PBEsol single points in our DFT code, with a search for lower electronic states (95 atoms): 572 s on 8 vCPUs (AMD EPYC 9755).", "the phases, bands and saddle relaxed again in LDA, in our DFT code, with steps from PET-MAD (95 atoms): 2,512 s on 8 vCPUs (AMD EPYC 9755).", "tighter LDA relaxations of the phases in our DFT code (95 atoms): 263 s on 8 vCPUs (AMD EPYC 9755).", "LDA single points in our DFT code, with a search for lower electronic states (95 atoms): 497 s on 8 vCPUs (AMD EPYC 9755).", "HSE06 single points in our DFT code, with a search for lower electronic states (95 atoms): 83 s on one H100.", "r²SCAN+rVV10 single points in our DFT code, with a search for lower electronic states, 2 runs (95 atoms): 345 to 458 s each on 8 vCPUs (AMD EPYC 9755)."]}